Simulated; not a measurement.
{"material": "amorphous SiO₂/largely crystalline HfO₂ with an oxide layer of 75% Sn and 25% W", "family": "dipole layers between amorphous silica and largely crystalline hafnia", "design": {"dopant": "Sn", "codopant": "W", "share": 25}, "added_cations_1e14_per_cm2": {"Sn": 5.44, "W": 1.81}, "method": "Learned potentials made this structure. NEP89 quenched the two films, and PET-MAD relaxed them, and then, with every mass set to 25 u, melted the middle of the stack at 5000 K, held it at 3200 K for 4.5 ps, cooled it to 1400 K in 9 ps and then to 100 K, and relaxed it. r²SCAN at 500 eV (PAW, Γ point, dipole correction) then relaxed it for up to 12 steps, towards 0.12 eV/Å. Atoms tagged 0 stayed where the potentials put them, and those tagged 2 moved as one body. The undoped stacks' and crystalline oxides' values were calculated beforehand in the DFT code, with the same PAW files. A threshold shift is the vacuum step of a blank, which is the same stack with a layer of HfO₂, less this stack's.", "check_against_measurements": "This method missed its check: for six elements, differences between mean shifts were 0.32 V off, where 0.25 was allowed and predicting no change gives 0.44. That supports a large change's direction, and not its size. The other quantities are unchecked. No measured shift was compared for Sn. No measured shift was compared for W.", "limits": "There is no silicon channel, gate metal or fixed charge, and the layer was put at the interface by hand. The potentials have no explicit long-range electrostatics. PET-MAD's energies favour large dipoles more than r²SCAN's do, so it probably exaggerates differences between layers. The slab's free faces can set its gap. The melt's height is fixed by an assumed volume for each oxide, which the added thickness mostly repeats.", "note": "This is one small glass. Its step scatters from glass to glass by 0.6 to 1.2 V, depending on the layer, so only the mean of many is a prediction. A state's shares are as the DFT code divides it among the atoms, and another division would give other shares.", "zero_of_the_shifts": "The blank only adds HfO₂ to HfO₂, which should shift nothing, yet its vacuum step lies 0.26 ± 0.05 V from that of the stack with no layer, for an unknown cause. So the zero of these shifts is unsure by about that much, and those from the blank were mostly more negative than the measured ones. This layer's mean shift is negative from the blank and positive from the stack with no layer, so the calculation doesn't show which way it moves a threshold.", "threshold_shift_of_all_cells_V": {"mean": -0.111, "standard_error": 0.076, "cells": 116, "mean_from_the_stack_with_no_layer": 0.153}, "r2SCAN": {"vacuum_step_hafnia_less_silica_eV": -1.018, "slab_gap_eV": 2.391, "highest_filled_state_shares": {"Si": 0.0, "O": 0.96, "Hf": 0.04, "Sn": 0.0, "W": 0.0}, "lowest_empty_state_shares": {"Si": 0.0, "O": 0.49, "Hf": 0.07, "Sn": 0.16, "W": 0.27}, "threshold_shift_V": -0.598, "largest_force_left_eV_per_angstrom": 0.083, "dopants": {"Sn": {"effective_coordination_number": 4.51, "oxygen_bond_angstrom": 2.001, "share_of_its_oxygens_on_Si": 0.29, "share_of_its_oxygens_on_Hf": 0.71}, "W": {"effective_coordination_number": 4.9, "oxygen_bond_angstrom": 1.859, "share_of_its_oxygens_on_Si": 0.0, "share_of_its_oxygens_on_Hf": 1.0}}, "Si_O_Si_bridges": 45, "oxygens_on_one_Si": 7, "O_O_bonds": 0}, "structure_from_the_learned_potentials": {"cell_angstrom": [10.5, 10.5, 30.0], "elements": "Si O Si O O O O O O Si O O O O Si Si O Si O Si O O O O Si O Si Si O O Si O O Si Si Si O O O Si O Si O O O Si Si Si Si O O O O O O O O O O O Si Si O O Si O O Si O O O O Hf O O O O O O O O O O O Hf Hf Hf O Hf O O O O O Hf Hf O O Hf O Hf O O O Hf O O O O Hf Hf O O Hf O O O O Hf Hf O O Hf Hf O O Hf O O Hf O O O Hf Hf O O O Hf O Hf O Hf O Sn O Sn O O W Sn O O O O O O O O O Sn O O O W Sn O O O Sn", "tags": "11101010110010101110000110000110000010011010110111100110111000100001110011112122211211121222111221212222121122212221211121121112211112211221222211111111111111111111111111", "positions_angstrom": [[4.946, 9.516, 11.4], [10.227, 1.139, 10.446], [2.32, 9.077, 12.462], [9.895, 1.526, 6.337], [6.134, 2.719, 12.404], [2.95, 8.216, 5.615], [2.473, 7.466, 18.202], [3.954, 6.67, 9.04], [8.753, 2.532, 12.313], [9.759, 1.319, 12.006], [7.539, 0.433, 5.569], [5.524, 9.154, 5.54], [1.772, 7.764, 11.737], [8.316, 4.594, 7.981], [0.426, 8.734, 14.844], [4.426, 3.384, 8.863], [3.499, 2.063, 12.665], [7.206, 4.579, 9.122], [1.905, 2.352, 10.658], [0.412, 2.685, 6.88], [1.203, 8.597, 7.526], [1.874, 0.763, 8.505], [1.94, 2.366, 6.464], [7.146, 6.06, 9.737], [7.867, 9.482, 11.715], [10.326, 4.081, 6.315], [7.068, 9.426, 6.01], [8.041, 10.284, 8.61], [0.317, 2.795, 8.509], [5.675, 8.229, 10.348], [2.06, 1.577, 12.079], [9.375, 7.399, 7.561], [2.1, 6.208, 7.109], [9.219, 7.242, 5.943], [4.06, 9.236, 6.27], [2.875, 1.327, 7.315], [0.62, 1.733, 12.922], [3.12, 4.274, 8.535], [8.546, 5.795, 5.618], [7.502, 3.435, 11.854], [6.36, 9.559, 12.315], [1.636, 7.568, 6.337], [5.206, 6.507, 12.739], [5.764, 4.244, 8.51], [7.521, 3.452, 10.241], [4.817, 2.114, 11.664], [8.265, 1.59, 6.446], [4.357, 8.209, 9.271], [0.736, 6.953, 10.765], [4.529, 3.112, 10.44], [4.959, 0.629, 11.076], [0.289, 7.352, 5.41], [3.415, 0.221, 6.271], [7.746, 10.001, 10.156], [3.615, 9.188, 10.312], [9.588, 9.929, 8.274], [2.434, 3.022, 14.94], [3.973, 8.986, 12.762], [9.688, 9.783, 14.828], [7.849, 1.303, 8.024], [10.303, 8.498, 8.324], [2.657, 5.803, 8.584], [1.533, 6.012, 9.712], [7.112, 9.356, 7.642], [8.732, 4.411, 6.437], [4.313, 8.902, 7.821], [8.168, 8.371, 5.409], [0.948, 1.706, 9.509], [2.046, 10.497, 11.759], [10.475, 8.082, 9.869], [4.19, 2.051, 7.96], [7.878, 3.098, 5.944], [0.486, 3.148, 15.326], [1.09, 1.647, 16.869], [0.698, 5.829, 20.955], [9.846, 0.765, 18.489], [0.741, 4.259, 24.59], [0.913, 9.115, 16.421], [4.243, 4.26, 24.59], [0.742, 9.509, 24.591], [9.494, 1.85, 22.581], [5.77, 2.138, 15.653], [2.35, 5.121, 18.874], [7.742, 9.508, 24.59], [5.886, 1.513, 20.482], [2.92, 9.22, 17.03], [5.91, 7.286, 19.761], [4.244, 9.508, 24.59], [1.186, 1.548, 19.049], [5.993, 9.825, 22.771], [5.991, 1.852, 22.581], [9.494, 9.825, 22.77], [9.283, 8.809, 19.768], [1.101, 0.581, 20.797], [9.587, 7.067, 20.48], [2.492, 8.358, 24.161], [4.239, 7.068, 24.528], [3.192, 7.614, 15.535], [9.494, 3.108, 24.163], [5.599, 3.434, 20.009], [4.243, 5.693, 23.06], [7.745, 4.259, 24.591], [7.745, 7.066, 24.531], [4.244, 1.818, 24.537], [7.309, 2.089, 16.792], [2.492, 4.577, 22.772], [10.307, 4.328, 13.992], [6.683, 1.38, 18.615], [9.494, 4.572, 22.768], [5.993, 3.108, 24.164], [9.494, 8.357, 24.162], [7.633, 0.668, 20.953], [0.743, 7.066, 24.535], [4.244, 0.446, 23.065], [2.487, 7.104, 22.577], [4.051, 8.059, 20.428], [0.744, 1.818, 24.536], [7.944, 10.26, 17.079], [9.417, 5.948, 13.478], [2.617, 9.705, 20.533], [2.495, 1.856, 22.582], [4.31, 0.422, 20.905], [3.441, 6.109, 17.032], [2.493, 3.11, 24.165], [2.441, 10.407, 18.656], [6.581, 9.081, 19.208], [2.419, 6.725, 20.252], [5.994, 4.576, 22.772], [5.994, 7.101, 22.579], [8.23, 10.31, 19.277], [6.221, 8.724, 15.056], [3.963, 5.311, 20.834], [9.12, 1.951, 15.756], [7.744, 0.443, 23.063], [0.742, 5.695, 23.061], [3.01, 2.668, 19.542], [4.7, 8.404, 17.585], [7.743, 1.816, 24.533], [0.744, 0.445, 23.064], [10.275, 6.081, 11.665], [7.745, 5.692, 23.061], [9.496, 7.101, 22.579], [5.993, 8.358, 24.16], [2.494, 9.829, 22.773], [10.028, 0.285, 16.496], [1.235, 8.307, 20.508], [3.834, 2.252, 16.013], [3.67, 0.326, 16.195], [9.01, 10.429, 12.364], [0.518, 4.855, 18.019], [6.952, 5.619, 16.407], [7.68, 4.986, 12.361], [1.685, 5.084, 16.528], [0.034, 7.245, 14.485], [7.955, 6.084, 14.856], [4.075, 3.792, 17.414], [9.928, 4.188, 16.779], [4.903, 5.833, 18.571], [10.099, 6.26, 18.58], [7.156, 7.08, 17.743], [6.516, 8.842, 16.988], [5.099, 5.954, 15.712], [0.384, 3.438, 19.133], [7.274, 3.95, 17.308], [4.065, 4.114, 19.357], [4.822, 7.567, 14.336], [7.64, 6.467, 20.602], [1.66, 9.237, 13.922], [8.221, 7.892, 11.973], [6.71, 6.67, 11.507]]}, "structure_after_r2SCAN": {"cell_angstrom": [10.5, 10.5, 30.0], "elements": "Si O Si O O O O O O Si O O O O Si Si O Si O Si O O O O Si O Si Si O O Si O O Si Si Si O O O Si O Si O O O Si Si Si Si O O O O O O O O O O O Si Si O O Si O O Si O O O O Hf O O O O O O O O O O O Hf Hf Hf O Hf O O O O O Hf Hf O O Hf O Hf O O O Hf O O O O Hf Hf O O Hf O O O O Hf Hf O O Hf Hf O O Hf O O Hf O O O Hf Hf O O O Hf O Hf O Hf O Sn O Sn O O W Sn O O O O O O O O O Sn O O O W Sn O O O Sn", "tags": "11101010110010101110000110000110000010011010110111100110111000100001110011112122211211121222111221212222121122212221211121121112211112211221222211111111111111111111111111", "positions_angstrom": [[4.976, 9.521, 11.384], [10.238, 1.147, 10.444], [2.355, 9.084, 12.435], [9.895, 1.526, 6.337], [6.153, 2.745, 12.398], [2.95, 8.216, 5.615], [2.54, 7.467, 18.115], [3.954, 6.67, 9.04], [8.783, 2.562, 12.307], [9.785, 1.342, 12.005], [7.539, 0.433, 5.569], [5.524, 9.154, 5.54], [1.803, 7.768, 11.719], [8.316, 4.594, 7.981], [0.46, 8.813, 14.829], [4.426, 3.384, 8.863], [3.526, 2.049, 12.652], [7.206, 4.581, 9.117], [1.93, 2.355, 10.638], [0.412, 2.685, 6.88], [1.203, 8.597, 7.526], [1.874, 0.763, 8.505], [1.94, 2.366, 6.464], [7.148, 6.062, 9.729], [7.887, 9.505, 11.714], [10.326, 4.081, 6.315], [7.068, 9.426, 6.01], [8.041, 10.284, 8.61], [0.317, 2.795, 8.509], [5.69, 8.229, 10.339], [2.082, 1.581, 12.058], [9.375, 7.399, 7.561], [2.1, 6.208, 7.109], [9.219, 7.242, 5.943], [4.06, 9.236, 6.27], [2.875, 1.327, 7.315], [0.653, 1.734, 12.89], [3.12, 4.274, 8.535], [8.546, 5.795, 5.618], [7.527, 3.456, 11.852], [6.381, 9.551, 12.316], [1.636, 7.568, 6.337], [5.268, 6.525, 12.743], [5.764, 4.244, 8.51], [7.53, 3.465, 10.242], [4.844, 2.119, 11.658], [8.265, 1.59, 6.446], [4.366, 8.207, 9.267], [0.751, 6.963, 10.76], [4.538, 3.113, 10.438], [5.01, 0.635, 11.069], [0.289, 7.352, 5.41], [3.415, 0.221, 6.271], [7.746, 10.009, 10.157], [3.638, 9.204, 10.302], [9.588, 9.929, 8.274], [2.532, 3.147, 14.868], [4.006, 8.989, 12.744], [9.786, 9.931, 14.771], [7.849, 1.303, 8.024], [10.303, 8.498, 8.324], [2.657, 5.803, 8.584], [1.536, 6.012, 9.712], [7.112, 9.356, 7.642], [8.732, 4.411, 6.437], [4.313, 8.902, 7.821], [8.168, 8.371, 5.409], [0.956, 1.709, 9.505], [2.078, 10.5, 11.737], [10.485, 8.092, 9.87], [4.19, 2.051, 7.96], [7.878, 3.098, 5.944], [0.627, 3.377, 15.44], [1.189, 1.78, 16.859], [0.765, 5.893, 20.909], [9.946, 0.816, 18.445], [0.813, 4.327, 24.562], [0.947, 9.2, 16.403], [4.314, 4.327, 24.562], [0.814, 9.576, 24.562], [9.566, 1.918, 22.552], [5.817, 2.149, 15.614], [2.365, 5.144, 18.83], [7.814, 9.575, 24.561], [5.966, 1.567, 20.454], [2.974, 9.259, 16.997], [5.973, 7.355, 19.67], [4.316, 9.575, 24.562], [1.264, 1.596, 19.048], [6.065, 9.893, 22.742], [6.063, 1.92, 22.552], [9.566, 9.892, 22.741], [9.37, 8.922, 19.824], [1.175, 0.635, 20.77], [9.641, 7.158, 20.472], [2.564, 8.425, 24.133], [4.311, 7.135, 24.5], [3.232, 7.636, 15.522], [9.565, 3.176, 24.134], [5.678, 3.49, 19.939], [4.315, 5.76, 23.032], [7.817, 4.326, 24.562], [7.817, 7.134, 24.502], [4.316, 1.886, 24.509], [7.359, 2.14, 16.758], [2.564, 4.644, 22.744], [10.34, 4.389, 14.022], [6.757, 1.424, 18.58], [9.566, 4.64, 22.74], [6.065, 3.175, 24.135], [9.566, 8.424, 24.133], [7.706, 0.731, 20.918], [0.815, 7.134, 24.506], [4.316, 0.513, 23.036], [2.559, 7.171, 22.548], [4.116, 8.102, 20.358], [0.816, 1.885, 24.508], [8.05, 10.311, 17.04], [9.439, 5.988, 13.485], [2.706, 9.764, 20.517], [2.566, 1.923, 22.554], [4.396, 0.474, 20.87], [3.415, 6.063, 16.954], [2.565, 3.177, 24.137], [2.506, 10.449, 18.632], [6.701, 9.135, 19.168], [2.485, 6.778, 20.2], [6.066, 4.643, 22.744], [6.066, 7.168, 22.55], [8.324, 10.387, 19.247], [6.28, 8.72, 15.043], [4.018, 5.336, 20.783], [9.193, 2.081, 15.786], [7.816, 0.51, 23.035], [0.814, 5.762, 23.032], [3.073, 2.724, 19.53], [4.776, 8.583, 17.592], [7.815, 1.884, 24.504], [0.816, 0.513, 23.035], [10.291, 6.105, 11.676], [7.817, 5.76, 23.033], [9.568, 7.168, 22.55], [6.065, 8.425, 24.132], [2.566, 9.896, 22.745], [10.119, 0.417, 16.443], [1.328, 8.361, 20.446], [3.881, 2.284, 15.928], [3.664, 0.367, 16.098], [9.013, 10.462, 12.362], [0.496, 4.888, 18.15], [6.942, 5.65, 16.384], [7.707, 5.006, 12.362], [1.626, 5.006, 16.537], [0.005, 7.332, 14.496], [7.959, 6.093, 14.845], [4.1, 3.812, 17.364], [9.895, 4.266, 16.91], [4.897, 5.884, 18.497], [10.075, 6.341, 18.59], [7.14, 7.124, 17.696], [6.588, 8.936, 16.963], [5.098, 5.958, 15.664], [0.377, 3.466, 19.243], [7.241, 3.988, 17.294], [4.138, 4.157, 19.308], [4.858, 7.603, 14.313], [7.69, 6.56, 20.54], [1.722, 9.233, 13.908], [8.251, 7.916, 11.968], [6.75, 6.691, 11.494]]}, "run_times": ["melt and quench of 2 cells with the learned potential PET-MAD, 64 runs (170 atoms): 2,104 to 5,144 s each on 4 vCPUs (AMD EPYC, Intel Xeon).", "r²SCAN relaxation, 128 runs (170 atoms): 124 to 938 s each on 16 vCPUs (AMD EPYC, Intel Xeon).", "HSE06 single point, 3 runs (170 atoms): 432 to 1,078 s each on 16 vCPUs (AMD EPYC, Intel Xeon)."]}